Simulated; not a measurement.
{"formula": "SrCN2", "space_group": "R-3m", "property": "Seebeck coefficient against doping and temperature", "of": {"carriers": "electrons"}, "method": {"name": "Boltzmann equation at a constant relaxation time, on HSE06's bands with spin–orbit coupling, as our own script fitted them to its levels and r²SCAN's", "program": "The DFT code and BoltzTraP2 26.3.1"}, "notes": ["BoltzTraP2 interpolated the bands from 195 k-points that symmetry leaves distinct, and misses further points near the edges by about 1 meV.", "Each mass is that of one parabolic band with as many electrons and the same conductivity or Seebeck coefficient.", "The values without an axis are for grains of all orientations side by side.", "While one sign of carrier conducts, the coefficient depends on how the relaxation time changes with energy, and not on its length. The second set of values has scattering in proportion to the density of states, which in doped crystals missed measurements by more, nearly always falling short, and sometimes had the wrong sign.", "The highest power factor is sought among the dopings of 10¹⁷ to 10²¹ per cm³ that give the coefficient the carriers' own sign, and leave the Fermi level within 0.5 eV of the gap.", "Doping only moves the Fermi level in the static crystal's bands, which is crude at 10²¹ per cm³. Phonon drag and polarons are left out, and whether the crystal can be so doped or so heated isn't calculated.", "The remaining notes are on the crystal's structure and ground state.", "The gap in r²SCAN is typically 20 to 30% too narrow, by our tests."], "caution": "Some of these results are doubtful; see the notes after them.", "structure": {"cell": {"a": 3.973, "c": 15.095}, "sites": [["Sr", "3a", 0, 0, 0], ["C", "3b", 0, 0, 0.5], ["N", "6c", 0, 0, 0.4185]], "relaxed_in": "r²SCAN", "starting_structure": "a measured one from the Crystallography Open Database"}, "values": {"net_doping_per_cm3": [1e+18, 1e+19, 1e+20, 1e+21], "seebeck_coefficient_microvolt_per_K": {"300 K": [-425, -232, -79, null], "600 K": [-515, -318, -140, null], "900 K": [-568, -370, -183, null]}, "seebeck_coefficient_with_scattering_by_density_of_states_microvolt_per_K": {"300 K": [-376, -189, -54, null], "600 K": [-467, -272, -102, null], "900 K": [-519, -322, -140, null]}, "seebeck_coefficient_by_axis_microvolt_per_K": {"a": {"300 K": [-425, -232, -79, null], "600 K": [-515, -319, -140, null], "900 K": [-568, -371, -184, null]}, "c": {"300 K": [-424, -232, -79, null], "600 K": [-514, -318, -138, null], "900 K": [-566, -369, -181, null]}}, "conductivity_over_relaxation_time_1e18_per_ohm_m_s": {"300 K": [0.048, 0.48, 4.7, null], "600 K": [0.047, 0.47, 4.6, null], "900 K": [0.046, 0.46, 4.5, null]}, "conductivity_over_relaxation_time_by_axis_1e18_per_ohm_m_s": {"a": {"300 K": [0.054, 0.54, 5.2, null], "600 K": [0.053, 0.53, 5.2, null], "900 K": [0.052, 0.52, 5.1, null]}, "c": {"300 K": [0.037, 0.37, 3.6, null], "600 K": [0.036, 0.36, 3.5, null], "900 K": [0.035, 0.35, 3.5, null]}}, "fermi_level_above_the_conduction_band_bottom_eV": {"300 K": [-0.06, 0.0, 0.13, null], "600 K": [-0.18, -0.06, 0.11, null], "900 K": [-0.32, -0.13, 0.08, null]}, "conductivity_mass_in_electron_masses": {"300 K": [0.59, 0.59, 0.6, null], "600 K": [0.6, 0.6, 0.61, null], "900 K": [0.61, 0.61, 0.62, null]}, "seebeck_mass_in_electron_masses": {"300 K": [0.59, 0.59, 0.59, null], "600 K": [0.59, 0.59, 0.59, null], "900 K": [0.59, 0.59, 0.6, null]}, "highest_power_factor_over_relaxation_time_1e10_W_per_m_K2_s": {"300 K": 3.2, "600 K": 9.0, "900 K": 16}, "doping_at_that_power_factor_per_cm3": {"300 K": 4e+19, "600 K": 1e+20, "900 K": 2e+20}, "seebeck_coefficient_at_that_power_factor_microvolt_per_K": {"300 K": -131, "600 K": -132, "900 K": -135}, "gap_of_these_bands_eV": 4.37}, "ground_state": {"method": "r²SCAN", "program": "dft", "energy_above_hull_meV_per_atom": 0, "magnetic_order": "none"}, "notes_on_the_results": {"notes": ["The bands are r²SCAN's, corrected by a fit to HSE06's own levels at 64 k-points. Near the edges the fit misses a point that is left out of it by about 1 meV, on average.", "The bands have a gap of 4.37 eV, against a gap of 3.53 eV in r²SCAN with spin–orbit coupling.", "Within 0.3 eV of their bottom, the conduction bands have minima at Γ (one valley).", "A null Seebeck coefficient at one doping is where the Fermi level would lie over 0.5 eV beyond the gap, which wasn't calculated."], "on_the_method": {"known_error": "In our only tests with gaps over 1 eV in r²SCAN, on three oxides and TiCoSb, whose gaps reach 2.2 eV, it fell short of all 14 measured coefficients, typically by a third."}}, "run_times": {"this_property": ["r²SCAN+SOC single point with band energies, 4 runs (4 atoms, 196 k-points): from 5 s (bands at 11 k-points) to 14 s (bands at 72 k-points) on 4 vCPUs (AMD EPYC), summing to 35 s.", "r²SCAN+SOC single point with band energies (4 atoms, 196 k-points, bands at 140 k-points): 8 s on 16 vCPUs (AMD EPYC).", "Gaussian-process model of a hybrid's correction to the bands, 3 runs: 1 s each on 4 vCPUs (AMD EPYC), summing to 3 s.", "HSE06+SOC single point with band energies, 2 runs (4 atoms, 108 k-points, light settings): 21 s (bands at 20 k-points) and 24 s (bands at 28 k-points) on 16 vCPUs (AMD EPYC).", "BoltzTraP2, band interpolation and Boltzmann transport (4 atoms, 3 bands, 195 irreducible k-points): 6 s on 4 vCPUs (AMD EPYC).", "BoltzTraP2, band interpolation and search for valleys (4 atoms, 3 bands, 195 irreducible k-points): 5 s on 4 vCPUs (AMD EPYC).", "Together these used 17 vCPU-minutes."]}}